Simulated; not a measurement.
{"formula": "Sr4MgRe2O12", "space_group": "R-3m", "property": "dielectric response", "method": {"name": "r²SCAN perturbation theory, at 0 K", "program": "dft"}, "notes": ["The indices and the reflectance, at normal incidence, hold well below the gap and above the vibrations, and the polarisability is by Clausius and Mossotti's relation. A single permittivity is a mean over directions, and the single index and the reflectance follow from the mean electronic permittivity. The principal indices are listed lowest first, and the birefringence is their spread.", "Tensors have x along a and y in the plane of a and b, and a Born tensor is that of the atom at its site's listed position, with a row for each direction of the field. An element's sites are numbered in the structure's order.", "The listed frequencies are harmonic, at Γ and transverse, with each degenerate set given once, and a negative one is imaginary. Stability away from Γ wasn't calculated.", "The values leave out spin–orbit coupling.", "The remaining notes are on the crystal's structure and ground state.", "The gap in r²SCAN is typically 20 to 30% too narrow, by our tests."], "caution": "Some of these results are doubtful; see the notes after them.", "structure": {"cell": {"a": 5.534, "c": 26.797}, "sites": [["Sr", "6c", 0, 0, 0.1324], ["Sr", "6c", 0, 0, 0.2915], ["Mg", "3a", 0, 0, 0], ["Re", "6c", 0, 0, 0.4206], ["O", "18h", 0.1591, 0.8409, 0.623], ["O", "18h", 0.1622, 0.8378, 0.4563]], "relaxed_in": "r²SCAN", "starting_structure": "a calculated one from the Materials Cloud three-dimensional crystals database, as copied in the data set Massive Atomic Diversity"}, "values": {"static_permittivity": null, "electronic_permittivity": 4.52, "ionic_permittivity": null, "refractive_index": 2.13, "principal_refractive_indices": [2.12, 2.13, 2.13], "birefringence": 0.009, "reflectance_below_the_gap": 0.13, "electronic_polarisability_Å3_per_formula_unit": 30.5, "static_permittivity_tensor": null, "electronic_permittivity_tensor": [[4.53, 0, 0], [0, 4.53, 0], [0, 0, 4.49]], "born_charges_e": [{"site": "Sr1", "mean": 2.86, "tensor": [[2.92, 0, 0], [0, 2.92, 0], [0, 0, 2.74]]}, {"site": "Sr2", "mean": 2.57, "tensor": [[2.6, 0, 0], [0, 2.6, 0], [0, 0, 2.52]]}, {"site": "Mg", "mean": 2.97}, {"site": "Re", "mean": 7.1, "tensor": [[7.23, 0, 0], [0, 7.23, 0], [0, 0, 6.84]]}, {"site": "O1", "mean": -2.47, "tensor": [[-2.82, 0.59, -0.85], [0.59, -2.13, 0.49], [-0.8, 0.46, -2.47]]}, {"site": "O2", "mean": -2.2, "tensor": [[-2.66, 0.68, -0.66], [0.68, -1.88, 0.38], [-1.01, 0.58, -2.06]]}], "infrared_active_frequencies_cm-1": [97, 108, 119, 123, 147, 260, 306, 319, 362, 371, 451, 474, 654, 675, 696, 867], "permittivity_that_each_adds": null, "other_optical_frequencies_cm-1": [-95, -10, 98, 99, 113, 120, 131, 136, 158, 193, 236, 251, 336, 437, 461, 466, 584, 681, 795, 869], "highest_polar_longitudinal_frequency_cm-1": 869}, "ground_state": {"method": "r²SCAN", "program": "dft", "energy_above_hull_meV_per_atom": 0, "magnetic_order": "none"}, "notes_on_the_results": {"notes": ["The static permittivity is too unsure to count as a result. A vibration at Γ is imaginary, at 95i cm⁻¹, so in r²SCAN the crystal would distort, unless zero-point motion or heat holds it. The ions' response holds only at a minimum. Moving the atoms along the vibration at 95i cm⁻¹ would lower the space group to R-3. As calculated, the static permittivity would be 27.5 in the plane of a and b and 22.2 along c, with a mean of 25.7.", "The lowest optical vibration's kinetic energy is 100% O, and the highest one's 100% O.", "By site, the lowest vibration's kinetic energy is 56% O2 and 44% O1.", "The structure's symmetry forbids piezoelectricity."], "on_the_method": {"known_error": "In our tests against measurements, in r²SCAN, electronic permittivities under 5, in transition metals' compounds, were typically 10% off (4 crystals)."}}, "run_times": {"this_property": ["r²SCAN DFPT Γ-point phonons, permittivity and Born charges with their ground state (19 atoms, 64 k-points, further k-points of its own for the field's response): 39 s on 16 vCPUs (AMD EPYC)."]}}